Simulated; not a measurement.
{"material": "amorphous La₆₀Hf₄₀ oxide", "nominal_atomic_percent": {"Hf": 14.81, "La": 22.22, "O": 62.96}, "how_its_cells_were_made": "The learned potential PET-MAD-S 1.6 cooled 6 melts of about 99 atoms (starting temperature 4400 to 4500 K) at 97 to 300 K/ps, with its pressure corrected to DFT's, to 45% of their starting temperature, and then to 300 K in a few ps. VASP, in r²SCAN+rVV10 without spin, then relaxed each glass's atoms and volume at 0 K. Springs kept the hot anions from pairing. So fast a quench leaves more disorder than a real glass has, and the composition may really crystallise or unmix.", "cell": "Number 6 of 6. One cell's values scatter about the glass's.", "atoms_in_the_cell": {"Hf": 14, "La": 22, "O": 61}, "structure": {"method": "A learned potential's quench, last relaxed in r²SCAN+rVV10 by our DFT code.", "cubic_cell_side_angstrom": 11.4, "positions_angstrom": {"Hf": [[11.38, 3.66, 1.28], [5.98, 6.92, 6.79], [6.05, 4.32, 3.88], [6.39, 3.23, 0.19], [1.23, 1.92, 7.36], [6.28, 7.05, 10.8], [9.79, 9.51, 1.87], [10.82, 1.36, 4.52], [1.06, 5.18, 9.64], [5.86, 1.24, 5.38], [6.86, 1.41, 8.49], [6.73, 10.67, 11.0], [5.08, 0.97, 2.14], [8.69, 7.11, 5.18]], "La": [[2.72, 1.84, 10.89], [0.54, 8.93, 10.77], [8.78, 3.72, 5.91], [8.58, 10.48, 5.29], [8.98, 7.82, 8.72], [10.25, 0.77, 9.96], [8.45, 1.41, 2.21], [2.62, 3.3, 3.97], [9.21, 4.36, 9.52], [0.62, 5.13, 6.46], [0.8, 0.32, 1.74], [3.29, 9.18, 1.23], [4.12, 3.83, 7.99], [0.4, 7.11, 3.18], [3.87, 11.03, 7.85], [2.67, 10.56, 4.48], [6.47, 9.06, 2.92], [0.37, 9.75, 7.12], [8.65, 5.92, 1.47], [3.49, 7.03, 4.6], [3.48, 5.43, 0.9], [3.4, 7.54, 8.9]], "O": [[5.79, 5.15, 0.19], [2.12, 9.39, 8.68], [5.2, 1.81, 7.27], [7.6, 5.61, 4.03], [8.83, 1.85, 4.56], [2.48, 7.1, 2.19], [10.64, 5.19, 2.33], [8.48, 3.38, 0.17], [6.85, 7.45, 1.33], [6.58, 0.24, 3.57], [4.37, 7.61, 11.15], [2.03, 10.78, 11.29], [2.5, 3.3, 6.35], [8.19, 6.24, 10.42], [9.99, 11.13, 3.2], [1.35, 1.19, 3.96], [1.87, 3.72, 1.71], [0.63, 9.39, 2.18], [5.47, 0.05, 9.55], [6.64, 1.17, 0.7], [6.61, 3.21, 5.46], [10.16, 7.78, 0.93], [10.49, 10.74, 0.37], [8.46, 2.66, 8.05], [8.01, 10.24, 1.31], [1.73, 5.48, 4.5], [8.01, 0.34, 9.81], [7.02, 8.85, 10.1], [10.58, 11.28, 5.8], [4.76, 2.22, 3.85], [7.26, 0.37, 6.68], [6.85, 8.14, 5.31], [0.39, 1.98, 0.01], [10.2, 5.83, 5.18], [4.57, 11.16, 5.59], [7.98, 6.22, 6.97], [10.8, 6.12, 8.61], [10.68, 2.25, 2.54], [5.67, 6.52, 8.78], [5.32, 10.41, 1.12], [0.16, 0.54, 8.3], [5.07, 5.48, 5.86], [6.1, 2.98, 9.61], [0.41, 3.5, 8.47], [11.2, 2.81, 5.86], [4.4, 8.15, 6.83], [6.87, 3.38, 2.34], [9.49, 8.59, 6.42], [4.22, 8.95, 3.39], [2.0, 0.13, 6.52], [2.83, 1.77, 8.63], [10.47, 9.45, 9.14], [4.33, 5.04, 3.19], [1.58, 8.5, 5.11], [1.71, 6.83, 10.59], [11.03, 4.67, 10.99], [9.05, 8.35, 3.52], [2.32, 5.7, 7.99], [2.78, 4.16, 10.24], [4.5, 2.54, 0.92], [3.26, 0.22, 2.28]]}}, "density": {"method": "The volume that VASP's r²SCAN+rVV10 gave after the learned potential's quench.", "known_error": "It was 4% from the measured density (root mean square) in 45 oxide glasses and dense films.", "g_per_cm3": 7.32}, "thermal_conductivity": {"method": "Calculated by the harmonic theory of Allen and Feldman, in r²SCAN+rVV10 without spin, by our plane-wave PAW DFT code. That relaxed the cell's atoms again at its volume, to 0.003 eV/Å, and found its force constants by perturbation theory, at 500 eV and Γ. They were interpolated to 4×4×4 wavevectors, with the long-ranged forces of the Born charges. A mode's diffusivity sums its couplings to the others by the heat flux, and we gave that sum's delta function a Gaussian's standard deviation of 0.91 meV, which is four spacings of the lower half of the modes. The modes have Bose–Einstein statistics, and the structure is frozen at every temperature. Anharmonicity, the long free paths of sound waves, any electrons' heat and a film's interfaces are left out.", "known_error": "It usually reads low, and it failed its check on films. For about 55 bulk oxide glasses at room temperature, it gave a median 0.8 of the measured value, and 0.65 to 1.1 for eight in ten. About a quarter of those were measured as diffusivities, which we multiplied by our own heat capacities. For 19 oxide and nitride films the median was 0.8 too, but that range was 0.5 to 1.6, and it predicted the changes between one laboratory's films no better than assuming none. In–Zn and In–Ga–Zn oxides read 0.45 to 0.75, and no oxide of Hf or Zr could be checked. Other temperatures are nearly unchecked, and the cold values can be much lower still, as Si₃N₄'s was at 100 K.", "at_300_k_w_per_m_k": 0.78, "along_x_y_and_z_at_300_k_w_per_m_k": [0.792, 0.735, 0.813], "by_temperature_w_per_m_k": {"100 K": 0.44, "150 K": 0.58, "200 K": 0.674, "250 K": 0.737, "300 K": 0.78, "400 K": 0.83, "500 K": 0.857, "600 K": 0.872}}, "dielectric_response": {"method": "Perturbation theory in r²SCAN+rVV10 by our DFT code, on a shifted 2×2×2 mesh, with the ions' part from the harmonic modes at Γ. One soft mode can dominate that part in a cell.", "known_error": "These weren't themselves checked against measurements. In 356 oxide cells both constants were a median 2% above those of a method in VASP, whose static constant erred by about 25% against measured oxides. That one was 1.6 to 1.8 times too high for five of nine films with much La or Zr, and only 0.4 to 0.6 of the four highest measured constants, those of Nb₂O₅, SrTa₂O₆, LaLuO₃ and a bismuth borate.", "electronic_dielectric_constant": 4.26, "static_dielectric_constant": 27.9, "mean_born_charges_e": {"Hf": 4.93, "La": 4.14, "O": -2.62}}, "notes_on_the_results": {"remarks": ["2 of the 6 melts showed Bragg peaks at first, and ended amorphous only when cooled again, faster."]}, "run_times": ["r²SCAN+rVV10 relaxation, perturbation theory with a field and Allen–Feldman sums in our DFT code (97 atoms): 792 s on 16 vCPUs (AMD EPYC)."]}